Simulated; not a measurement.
{"formula": "Ra2PtThO6", "space_group": "Fm-3m", "property": "spin–orbit splittings at the band edges", "method": {"name": "r²SCAN with spin–orbit coupling", "program": "dft", "known_error": "In our tests on 11 semiconductors with no atom heavier than tellurium, r²SCAN's split-off energies were typically 5% under the measured ones (in Carrier and Wei, arXiv:cond-mat/0403409), while its gaps are usually too narrow, and its spin splittings have had only one test against measurement (Sakano et al., arXiv:1205.3005)."}, "notes": ["The bands, and so the gap, were made self-consistent with spin–orbit coupling, with no atom moved.", "The crystal has an inversion, which with time reversal keeps every level twofold, so no band's spins are split.", "The remaining notes are on the crystal's structure and ground state.", "Nearly all the compounds of Ra from which the hull is built are copies of like elements' compounds, so a missing competing phase is likelier than usual.", "In our tests on compounds of Rh, Ir, Pd, Pt or Au with oxygen or a halogen, the gap in r²SCAN was typically 30 to 50% narrower than HSE06's, which may itself be too wide.", "With spin–orbit coupling a gap in r²SCAN is usually too narrow, so it needn't be nearer the real one than the gap without."], "structure": {"cell": {"a": 8.614}, "sites": [["Ra", "8c", 0.25, 0.25, 0.25], ["Pt", "4a", 0, 0, 0], ["Th", "4b", 0.5, 0.5, 0.5], ["O", "24e", 0.2361, 0, 0]], "relaxed_in": "r²SCAN", "starting_structure": "a guess, made by putting other elements into another crystal's structure, with its cell estimated from like compounds, by learned potentials and a fit to DFT's volumes"}, "values": {"r²SCAN_gap_without_the_coupling_eV": 2.61, "r²SCAN_gap_with_the_coupling_eV": 2.48, "valence_top_at": "X", "conduction_bottom_at": "Γ", "valence_spin_splitting_meV": 0, "valence_spin_splitting_coefficient_α_eV_Å": 0, "conduction_spin_splitting_meV": 0, "conduction_spin_splitting_coefficient_α_eV_Å": 0}, "ground_state": {"method": "r²SCAN", "program": "dft", "energy_above_hull_meV_per_atom": 0, "magnetic_order": "none"}, "notes_on_the_results": {"notes": ["Without the coupling, neither edge is a threefold level that lies clear of the other bands, so no split-off energy is given."]}, "run_times": {"this_property": ["r²SCAN+SOC single point with band energies (10 atoms, 4×4×4 k-mesh, with a search for the band edges over many further k-points): 67 s on 16 vCPUs (Intel Xeon)."]}}